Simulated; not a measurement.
{"reaction": "Ta(CF3)F4 → TaF4 + CF3", "what": "Loss of CF3 from tetrafluoro(trifluoromethyl)tantalum as a radical, in the gas", "ligands": {"CF3": "trifluoromethyl"}, "about": "Each species is calculated as one uncharged molecule in vacuum, in its lowest form found, whatever its form in a real solid, liquid or vapour. Molecules are chosen to fill series, and some have never been made.", "series": ["Loss of X from TaF4X as a radical, in the gas"], "method": {"program": "The DFT code, in Gaussian basis sets, with all electrons and scalar relativity (X2C).", "structures": "Shapes, conformers and spins were searched with the learned potential OrbMol-v2. The lowest few of each spin were then relaxed in PBE0-D3(BJ), which also gave the harmonic vibrations. That used x2c-TZVPPall on C and H, and the energies' basis on other atoms.", "energies": "Single points on those structures, each with a search for lower electronic states, in x2c-TZVPPall (quadruple zeta from K on) with added diffuse functions, and with no counterpoise correction. Open shells are unrestricted, and so is a singlet where that lowers it. Each species has the spin that is lowest in ωB97M-V, which is the main method. ωB97M(2) is a double hybrid. Its second-order term can fail badly for a partly filled d shell, above all in the first row.", "CCSD(T)": "On restricted Hartree–Fock orbitals, in x2c-TZVPPall, plus MP2's change on going to x2c-QZVPPall with added diffuse functions. Hf to Hg instead have cc-pwCVTZ-PP and cc-pwCVQZ-PP, with core potentials. The valence is correlated, with any shells just under it, and the rest is frozen. It isn't extrapolated to a complete basis.", "thermal_terms": "An ideal gas at 1 bar, of rigid rotors with PBE0-D3(BJ)'s unscaled harmonic vibrations. The entropy of modes under about 100 cm⁻¹ is damped by Grimme's formula. Only one conformer counts, so entropies and free energies of floppy molecules are rough. All the methods share these terms, and the spin–orbit shift.", "charges_and_bond_orders": "Intrinsic charges and spin populations come from the DFT code's own form of intrinsic atomic orbitals, and bond orders are Wiberg–Mayer indices in similar orbitals.", "spin_orbit_coupling": "Its shift is that of self-consistent two-component PBE0, in a triple-zeta basis with spin–orbit core potentials on heavy atoms. A light degenerate radical has its first-order lowering instead, and a free F, Cl or Br atom has its hydride's shift plus that lowering (an atom's from the DFT code's built-in PBE atom)."}, "check_against_measurements": "On 30 measured transition metals' bond enthalpies (nearly all to F, Cl or methyl, and none of them to Zr or Hf), ωB97M-V is off by a mean of 18 kJ/mol (4.8%), and passes the marks that were set beforehand. Its changes between like molecules are 23% off, and 47 of the 49 clear ones have the right sign. The other methods' mean errors are PBE0-D3(BJ) 3.7%, r²SCAN-D4 6.2%, ωB97M(2) 5.3%, CCSD(T) 3.8% on 25. CCSD(T)'s leaves out 1 case with a free Cu atom or opposed spins, withheld by a rule made after this check showed that such values can be far off.", "check_of_the_search": "Of 139 random reactions that were searched again, with 2.5 times the effort and other random starts, 0 of 263 species and 2 of 32 saddles came out over 4 kJ/mol lower. The largest fall in a barrier was 41 kJ/mol (13%). The reaction enthalpies moved by a mean of 0.1 kJ/mol (0.04%). That leaves out 1 whose repeat hadn't ended.", "products_less_reactants": {"enthalpy_at_298_K_kJ_per_mol": {"ωB97M-V": 258.4, "PBE0-D3(BJ)": 238.3, "r²SCAN-D4": 248.6, "ωB97M(2)": 261.4, "CCSD(T)": 258.5}, "agreement": "The 5 values agree on its sign. They span 23 kJ/mol, or 9% of ωB97M-V's.", "its_parts_kJ_per_mol": {"ωB97M-V electronic energy": 264.2, "spin–orbit shift": -1.0, "PBE0-D3(BJ) zero-point energy": -4.9, "heating to 298 K": 0.1}, "PBE0-D3(BJ)_entropy_at_298_K_J_per_mol_K": 174, "ωB97M-V_Gibbs_energy_at_1_bar_kJ_per_mol": {"298 K": 207, "500 K": 170, "700 K": 135}, "D3(BJ)_dispersion's_part_of_PBE0's_value_kJ_per_mol": 7.5}, "the_broken_bond_in_PBE0-D3(BJ)": {"ligand": "CF3", "distances_Å": {"Ta–C": 2.198}, "bond_order": 0.71, "relaxed_force_constant_N_per_m": 190, "ligand's_intrinsic_charge_e": -0.3, "ligand's_Bader_charge_e": -0.49, "electronic_energy_to_part_the_unrelaxed_fragments_kJ_per_mol": 308, "their_relaxation_afterwards_kJ_per_mol": {"the rest": -36, "the ligand": -28}}, "ceilings_on_the_rate": {"method": "A rough ceiling, as no path was searched: the equilibrium constant, times the rate at which the two products would rejoin if every collision of hard spheres 5 Å across did so, and at most kT/h. A barrier to rejoining, a change of spin or the need to line up makes the real rate lower, perhaps by powers of ten. It's the forward rate alone, in the high-pressure limit, so a small molecule at a reactor's pressure can be far slower, and a surface far faster. The rates aren't checked against measurements, and an error of 10 kJ/mol changes one 8-fold at 300 °C. The methods share their entropies, whose error can be tenfold too, and isn't in the spread.", "200 °C": {"log10_of_the_rate_per_s": {"ωB97M-V": -9.6, "PBE0-D3(BJ)": -7.4, "r²SCAN-D4": -8.5, "ωB97M(2)": -9.9, "CCSD(T)": -9.6}, "spread_across_methods_in_powers_of_ten": 2.5, "in_ωB97M-V": {"set_by": "the products' parting", "ΔH_kJ_per_mol": 256, "log10_of_the_prefactor_of_exp(−ΔH/RT)_per_s": 18.6}}, "300 °C": {"log10_of_the_rate_per_s": {"ωB97M-V": -4.6, "PBE0-D3(BJ)": -2.8, "r²SCAN-D4": -3.7, "ωB97M(2)": -4.9, "CCSD(T)": -4.6}, "spread_across_methods_in_powers_of_ten": 2.1, "in_ωB97M-V": {"set_by": "the products' parting", "ΔH_kJ_per_mol": 254, "log10_of_the_prefactor_of_exp(−ΔH/RT)_per_s": 18.5}}, "400 °C": {"log10_of_the_rate_per_s": {"ωB97M-V": -1.2, "PBE0-D3(BJ)": 0.4, "r²SCAN-D4": -0.4, "ωB97M(2)": -1.4, "CCSD(T)": -1.2}, "spread_across_methods_in_powers_of_ten": 1.8, "in_ωB97M-V": {"set_by": "the products' parting", "ΔH_kJ_per_mol": 252, "log10_of_the_prefactor_of_exp(−ΔH/RT)_per_s": 18.4}}}, "species": [{"species": "Ta(CF3)F4", "name": "tetrafluoro(trifluoromethyl)tantalum", "formula": "CF7Ta", "spin": "singlet", "starts_relaxed": {"by the learned potential": 16, "by DFT, until clearly higher": 2}, "in_PBE0-D3(BJ)": {"bonds_to_the_centre": [{"ligand": "CF3", "count": 1, "distances_Å": {"Ta–C": 2.198}, "bond_order": 0.71, "relaxed_force_constant_N_per_m": 190, "ligand's_intrinsic_charge_e": -0.3}, {"ligand": "F", "count": 2, "distances_Å": {"Ta–F": 1.836}, "bond_order": 0.89, "relaxed_force_constant_N_per_m": 496, "ligand's_intrinsic_charge_e": -0.42}, {"ligand": "F", "count": 2, "distances_Å": {"Ta–F": 1.862}, "bond_order": 0.83, "relaxed_force_constant_N_per_m": 469, "ligand's_intrinsic_charge_e": -0.46}], "angles_degrees": {"C–Ta–F": [81, 118, 126], "F–Ta–F": [93, 96, 116, 162]}, "centre's_charge_e": {"intrinsic": 2.07, "Bader": 3.08}, "dipole_moment_D": 1.01, "highest_filled_level_eV": -9.53, "orbital_gap_eV": 6.84, "zero_point_energy_kJ_per_mol": 58.9, "entropy_at_298_K_J_per_mol_K": 431, "strongest_harmonic_infrared_bands_[cm⁻¹,km/mol]": [[677, 263], [716, 123], [912, 176], [1220, 245], [1263, 259]], "atoms_Å": "Ta 0.000 0.000 0.000; F 1.600 0.361 1.802; C 0.609 -0.637 2.013; F -0.048 -0.299 3.107; F 1.247 -1.767 2.251; F -1.409 -0.676 -0.963; F -1.099 1.126 0.995; F 1.128 -1.402 -0.479; F 0.970 1.333 -0.818"}}, {"species": "TaF4", "name": "tantalum tetrafluoride", "formula": "F4Ta", "spin": "doublet", "⟨S²⟩_in_ωB97M-V": 0.751, "starts_relaxed": {"by the learned potential": 16, "by DFT, until clearly higher": 5}, "in_PBE0-D3(BJ)": {"bonds_to_the_centre": [{"ligand": "F", "count": 4, "distances_Å": {"Ta–F": 1.857}, "bond_order": 0.85, "relaxed_force_constant_N_per_m": 473, "ligand's_intrinsic_charge_e": -0.47}], "angles_degrees": {"F–Ta–F": [97, 140]}, "centre's_charge_e": {"intrinsic": 1.87, "Bader": 2.7}, "centre's_intrinsic_spin_population": 0.96, "dipole_moment_D": 0.0, "highest_filled_level_eV": -6.6, "orbital_gap_eV": 3.92, "zero_point_energy_kJ_per_mol": 21.7, "entropy_at_298_K_J_per_mol_K": 340, "strongest_harmonic_infrared_bands_[cm⁻¹,km/mol]": [[161, 44], [672, 56], [682, 401]], "atoms_Å": "Ta 0.000 0.000 0.000; F 0.083 1.720 -0.693; F -1.391 0.309 1.191; F 1.829 -0.321 0.011; F -0.521 -1.708 -0.510"}}, {"species": "CF3", "name": "trifluoromethyl radical", "formula": "CF3", "smiles": "F[C](F)F", "spin": "doublet", "⟨S²⟩_in_ωB97M-V": 0.752}], "run_times": ["search over shapes, conformers and spins, with the learned potential OrbMol-v2, 3 runs (4 to 9 atoms): 13 to 27 s each on 4 vCPUs (AMD EPYC).", "PBE0-D3(BJ) relaxations and vibrations, in the DFT code (9 atoms): 428 s on 8 vCPUs (AMD EPYC).", "single points in four functionals, with PBE0's charges and bond orders, in the DFT code (9 atoms): 95 s on 8 vCPUs (AMD EPYC).", "PBE0-D3(BJ) relaxations and vibrations, in the DFT code, 2 runs (4 to 5 atoms): 25 to 732 s each on 4 vCPUs (AMD EPYC).", "single points in four functionals, with PBE0's charges and bond orders, in the DFT code, 2 runs (4 to 5 atoms): 10 to 60 s each on 4 vCPUs (AMD EPYC).", "PBE0 single points without and with spin–orbit coupling, in the DFT code, 3 runs (4 to 9 atoms): 5 to 21 s each on 4 vCPUs (AMD EPYC).", "CCSD(T) in a triple-zeta basis, and MP2 in a quadruple-zeta one, in the DFT code (9 atoms): 300 s on 16 vCPUs (AMD EPYC).", "CCSD(T) in a triple-zeta basis, and MP2 in a quadruple-zeta one, in the DFT code (5 atoms): 168 s on 8 vCPUs (AMD EPYC).", "CCSD(T) in a triple-zeta basis, and MP2 in a quadruple-zeta one, in the DFT code (4 atoms): 17 s on 4 vCPUs (AMD EPYC).", "PBE0-D3(BJ) single points of the two unrelaxed fragments, in the DFT code (5 atoms): 19 s on 4 vCPUs (AMD EPYC)."]}